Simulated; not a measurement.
{"formula": "Cs2BiInBr6", "space_group": "P2_1/c", "property": "orbital make-up of the electronic states", "method": {"name": "r²SCAN+rVV10, with Löwdin's projections of the states", "program": "our DFT code", "known_error": "In our tests on 61 crystals, our DFT code and VASP agreed within 0.05 eV on a centre and 1 point on a share nine times in ten, but another choice of orbitals often changes a share by 10 to 60% of itself, and typically moves a centre by 0.1 eV, or by 0.3 for an early metal's d and 0.7 for a metal's p."}, "notes": ["Our DFT code projects the states on free atoms' orbitals, made orthogonal by Löwdin's method, and our own script averages over energy, so counts and shares are approximate.", "A shell's centre is the mean energy of the middle 80% of its filled states, over all its element's atoms, and its marks are the means around their 10% and 90% points. Its count includes its share of the bonds, so a formally empty shell has one too.", "Energies are from the valence-band top, and states are counted down to −17 eV. A shell may have gaps between its marks, so its centre is a mean and needn't be a level. Weight in a distant band can pull a mark far out, and the centre too.", "The shares of the highest filled and the lowest empty state are means over any states that are degenerate with them. Those within 0.3 eV can differ, since a flatter band nearby can outweigh that state.", "The rest of the states lies in shells that aren't named, such as most elements' outer s, or in no orbital, as between the atoms. Most metals' empty p shells aren't projected on, so their neighbours' counts and shares take in part of that weight.", "The empty d shell of Cs isn't projected on, so the other atoms' shares take in part of that weight.", "These states are calculated without spin–orbit coupling, which would split Bi 6p, Br 4p, Cs 5p and In 5p, and could mix or swap the make-up of the band edges.", "The remaining notes are on the crystal's structure and ground state.", "The ground state's two gaps alone don't show whether spin–orbit coupling has inverted the bands.", "Without spin–orbit coupling, the gap in r²SCAN+rVV10 of a compound of Pb, Bi or Po can be far wider than the real one, as it is in PbTe and Bi₂Te₃.", "With spin–orbit coupling a gap in r²SCAN+rVV10 is usually too narrow, unless the bands are inverted, so it needn't be nearer the real one than the gap without."], "structure": {"cell": {"a": 7.873, "b": 8.494, "c": 14.175, "beta": 124.13}, "sites": [["Cs", "4e", 0.2213, 0.0694, 0.7479], ["Bi", "2a", 0, 0, 0], ["In", "2d", 0.5, 0, 0.5], ["Br", "4e", 0.1547, 0.2124, 0.4699], ["Br", "4e", 0.268, 0.685, 0.4676], ["Br", "4e", 0.301, 0.0045, 0.2412]], "relaxed_in": "r²SCAN+rVV10", "starting_structure": "a calculated one from the Alexandria database"}, "values": {"filled_shells": {"Cs 5p": {"electrons_per_atom": 6.0, "centre_eV": -8.7, "lower_mark_eV": -8.7, "upper_mark_eV": -8.6}, "Bi 6s": {"electrons_per_atom": 2.0, "centre_eV": -11.08, "lower_mark_eV": -14.3, "upper_mark_eV": -4.7}, "Bi 6p": {"electrons_per_atom": 2.1, "centre_eV": null, "lower_mark_eV": null, "upper_mark_eV": -2.7}, "In 5s": {"electrons_per_atom": 1.8, "centre_eV": -3.25, "lower_mark_eV": -5.9, "upper_mark_eV": -0.8}, "In 5p": {"electrons_per_atom": 1.0, "centre_eV": null, "lower_mark_eV": null, "upper_mark_eV": -2.9}, "Br 4p": {"electrons_per_atom": 5.5, "centre_eV": -3.23, "lower_mark_eV": -4.9, "upper_mark_eV": -2.5}}, "shares_within_0.3_eV_of_the_valence_band_top_percent": {"Br 4p": 46, "In 5s": 38, "Bi 6s": 6, "Bi 6p": 5, "In 5p": 2, "the rest": 4}, "shares_within_0.3_eV_of_the_conduction_band_bottom_percent": {"Bi 6p": 48, "In 5p": 28, "Br 4p": 12, "the rest": 11}, "shares_of_the_highest_filled_state_percent": {"Br 4p": 50, "In 5s": 40, "Bi 6s": 7, "the rest": 3}, "shares_of_the_lowest_empty_state_percent": {"Bi 6p": 48, "In 5p": 32, "Br 4p": 9, "the rest": 11}}, "ground_state": {"method": "r²SCAN+rVV10", "program": "our DFT code", "energy_above_hull_meV_per_atom": 66, "magnetic_order": "none"}, "notes_on_the_results": {"notes": ["Part of Bi 6p lies far down, among the s bands, which pull its lower mark down to −13.8 eV, and can pull its centre too, which comes out at −5.57 eV, so neither is given as a value.", "Part of In 5p lies far down, among the s bands, which pull its lower mark down to −15.6 eV, and can pull its centre too, which comes out at −6.31 eV, so neither is given as a value.", "The highest energy at which Cs 5p holds most of the states is −8.62 eV, and the next band begins 2.55 eV above that."]}, "run_times": {"this_property": ["Our DFT code, r²SCAN+rVV10 single point with density of states (20 atoms, 36 k-points, 245-point k-mesh for the density of states): 62 s on 16 vCPUs (AMD EPYC)."]}}